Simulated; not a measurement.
{"formula": "CrPd14Bi", "space_group": "P4/mmm", "property": "orbital make-up of the electronic states", "method": {"name": "r²SCAN, with Löwdin's projections of the states", "program": "our DFT code", "known_error": "In our tests on 61 crystals, our DFT code and VASP agreed within 0.05 eV on a centre and 1 point on a share nine times in ten, but another choice of orbitals often changes a share by 10 to 60% of itself, and typically moves a centre by 0.1 eV, or by 0.3 for an early metal's d and 0.7 for a metal's p."}, "notes": ["Our DFT code projects the states on free atoms' orbitals, made orthogonal by Löwdin's method, and our own script averages over energy, so counts and shares are approximate.", "A shell's centre is the mean energy of the middle 80% of its filled states, over all its element's atoms, and its marks are the means around their 10% and 90% points. Its count includes its share of the bonds, so a formally empty shell has one too.", "Energies are from the Fermi level, and states are counted down to −12 eV, or −17 for Cr 3d, Bi 6s and Bi 6p. A shell may have gaps between its marks, so its centre is a mean and needn't be a level. Weight in a distant band can pull a mark far out, and the centre too.", "Densities of states are of both spins, and are converged to about 5%, except beside narrow peaks and in dips. Those at the Fermi level are averaged over about 0.1 eV, so beside a steep edge they take in its tail.", "The rest of the states lies in shells that aren't named, such as most elements' outer s, or in no orbital, as between the atoms. Most metals' empty p shells aren't projected on, so their neighbours' counts and shares take in part of that weight.", "These states are calculated without spin–orbit coupling, which would split Bi 6p.", "The remaining notes are on the crystal's structure and ground state.", "r²SCAN puts the magnetic metals Cr, Fe and Co too low in energy beside many of their compounds, so one that has been made can seem unstable, most of all where that element is among its competing phases.", "r²SCAN can give a metal moments that are too large, or that the real one lacks, and can choose the wrong order."], "caution": "The crystal's structure or ground state is in some doubt; see the notes after the results.", "structure": {"cell": {"a": 5.61, "c": 7.838}, "sites": [["Cr", "1a", 0, 0, 0], ["Pd", "1b", 0, 0, 0.5], ["Pd", "1d", 0.5, 0.5, 0.5], ["Pd", "2e", 0, 0.5, 0.5], ["Pd", "2f", 0, 0.5, 0], ["Pd", "8r", 0.2458, 0.2458, 0.2516], ["Bi", "1c", 0.5, 0.5, 0]], "relaxed_in": "r²SCAN", "starting_structure": "a calculated one from the Alexandria database"}, "values": {"filled_shells": {"Cr 3d": {"electrons_per_atom": 4.7, "centre_eV": -1.74, "lower_mark_eV": -4.1, "upper_mark_eV": -0.3}, "Pd 4d": {"electrons_per_atom": 9.3, "centre_eV": -2.53, "lower_mark_eV": -4.5, "upper_mark_eV": -0.5}, "Bi 6s": {"electrons_per_atom": 1.6, "centre_eV": -11.64, "lower_mark_eV": -12.4, "upper_mark_eV": -3.3}, "Bi 6p": {"electrons_per_atom": 2.9, "centre_eV": -4.75, "lower_mark_eV": -6.1, "upper_mark_eV": -1.5}}, "states_at_the_fermi_level_per_eV_per_atom": 1.27, "mean_states_per_eV_per_atom_in_ranges_from_the_fermi_level": {"−1.5 to 0 eV": 1.69, "−0.3 to 0 eV": 1.65, "0 to 0.3 eV": 0.84, "0 to 1.5 eV": 0.41}, "shares_at_the_fermi_level_percent": {"Pd 4d": 83, "Cr 3d": 9, "Bi 6p": 1, "Bi 6s": 1, "the rest": 6}, "states_at_the_fermi_level_per_eV_per_atom_of_its_element": {"Cr 3d": 1.82, "Pd 4d": 1.21, "Bi 6s": 0.11, "Bi 6p": 0.3}}, "ground_state": {"method": "r²SCAN", "program": "our DFT code", "energy_above_hull_meV_per_atom": 25, "magnetic_order": "ferromagnetic", "kind_of_order_is_decided_in_this_method": false}, "notes_on_the_results": {"notes": ["Within 1.5 eV of the Fermi level the density of states, per eV and atom and averaged over about 0.1 eV, is highest (2.09) at the lower end of that range. Within 1.5 eV of the Fermi level it is lowest (0.23) at +1.45 eV.", "The remaining notes are on the crystal's structure and ground state.", "The magnetic order is undecided, since the lowest states are too close to rank with confidence."]}, "run_times": {"this_property": ["Our DFT code, r²SCAN single point with density of states (16 atoms, 245 k-points, 1,296-point k-mesh for the density of states, spin-polarised): 2.0 min on 16 vCPUs (Intel Xeon)."]}}